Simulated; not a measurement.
{"formula": "Mg6ZnSn", "space_group": "Amm2", "property": "plasma frequency and Fermi velocity", "method": {"name": "r²SCAN", "program": "The DFT code and BoltzTraP2 26.3.1", "known_error": "In our tests on 28 metals, its plasma frequencies missed the measured ones by 13% in the median and were mostly too high, most of all in the magnets Fe and FeSn, at 1.7 and 2.6 times the measured."}, "notes": ["BoltzTraP2 interpolated the bands from 4048 irreducible k-points. The sums over the Fermi surface are at 300 K, without spin–orbit coupling. The plasma frequency is Drude's, unscreened. All electrons are taken to have one mean free path λ, which isn't calculated. Correlations that make electrons heavier are left out."], "caution": "The crystal's structure or ground state is in some doubt; see the notes after the results.", "structure": {"cell": {"a": 4.97, "b": 6.511, "c": 10.564}, "sites": [["Mg", "2a", 0, 0, 0], ["Mg", "2a", 0, 0, 0.4994], ["Mg", "4d", 0, 0.2376, 0.2465], ["Mg", "4e", 0.5, 0.2495, 0.4219], ["Zn", "2b", 0.5, 0, 0.167], ["Sn", "2b", 0.5, 0, 0.6731]], "relaxed_in": "r²SCAN", "starting_structure": "a calculated one from the Alexandria database"}, "values": {"plasma_frequency_eV": 5.98, "rms_fermi_velocity_1e5_m_per_s": 8.82, "resistivity_times_mean_free_path_1e-16_ohm_m2": 12.9, "lowest_plasma_frequency_eV": 5.87, "highest_plasma_frequency_eV": 6.17, "resistivity_times_mean_free_path_along_best_axis_1e-16_ohm_m2": 12.5, "resistivity_times_mean_free_path_along_worst_axis_1e-16_ohm_m2": 13.3}, "ground_state": {"method": "r²SCAN", "program": "dft", "energy_above_hull_meV_per_atom": 106, "magnetic_order": "none"}, "notes_on_the_results": {"notes": ["The plasma frequency is 6.17 eV along b, 5.88 along c and 5.87 along a, with a root mean square of 5.98. On their own k-mesh, these sums have 0.38 states per eV and atom at the Fermi level.", "The resistivity times λ is 12.5 × 10⁻¹⁶ Ω m² along b, 12.8 along a and 13.3 along c, with a harmonic mean of 12.9.", "The remaining notes are on the crystal's structure and ground state.", "Another structure of this formula, one from Alexandria in space group P4/mmm, lies 48 meV per atom below the crystal."]}, "run_times": {"this_property": ["r²SCAN single point with band energies (8 atoms, 240 k-points, bands at 80 k-points): 21 s on 4 vCPUs (Intel Xeon).", "r²SCAN single point with band energies, 9 runs (8 atoms, 240 k-points): from 17 s (bands at 320 k-points) to 57 s (bands at 2,024 k-points) on 16 vCPUs (Intel Xeon), summing to 4.7 min.", "BoltzTraP2, band interpolation and Boltzmann transport, 4 runs (8 atoms): from 14 s (8 bands, 483 irreducible k-points) to 23 s (8 bands, 1,412 irreducible k-points) on 4 vCPUs (Intel Xeon), summing to 69 s.", "BoltzTraP2, band interpolation and Boltzmann transport (8 atoms, 8 bands, 4,048 irreducible k-points): 63 s on 32 vCPUs (Intel Xeon).", "Together these used 1.9 vCPU-hours."]}}